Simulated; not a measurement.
{"formula": "C16H28Cu4I4N4O2S2", "space_group": "P-1", "property": "refractive index and optical absorption", "method": {"name": "r²SCAN+rVV10 by independent particles, moved to HSE06's gap, without excitons, local fields, phonons or spin–orbit coupling", "program": "dft", "known_error": "In our tests on 54 crystals with direct gaps over 1.2 eV, it missed the refractive index measured below the gap by 3% on average, while Abbe numbers were about a quarter too high, and absorption near the edge was often only half the measured."}, "notes": ["Local fields would lower the index and the absorption most for light polarised perpendicular to its layers. In our tests on four layered semiconductors, that index less the one within the layers was 0.2 to 0.6 too high, so a large birefringence may be half the real one, and a small one many times too small or of the wrong sign. If p, d or f levels of I form a band edge, spin–orbit coupling mixes them, which can brighten a weak or forbidden transition, though not one that parity forbids, and can shrink the spread between polarisations.", "The remaining notes are on the crystal's structure and ground state.", "r²SCAN binds monovalent Cu in halides too weakly against divalent Cu and the metal, by 0.3 to 0.5 eV for each Cu atom in our tests against measurement. So it makes the real CuCl, CuBr and CuI unstable, and halides with less Cu too stable.", "r²SCAN+rVV10 puts Cu's and Ag's filled d levels too high, so such a compound's gap is typically 0.6 to 1.1 eV too narrow, and can close."], "caution": "Some of these results are doubtful; see the notes after them.", "structure": {"cell": {"a": 7.206, "b": 9.022, "c": 12.456, "alpha": 112.58, "beta": 94.94, "gamma": 103.4}, "sites": [["N", "2i", 0.0323, 0.3667, 0.0237], ["N", "2i", 0.4596, 0.9115, 0.8008], ["H", "2i", 0.0061, 0.3229, 0.8448], ["H", "2i", 0.0622, 0.86, 0.7441], ["H", "2i", 0.0814, 0.4224, 0.26], ["H", "2i", 0.0582, 0.0221, 0.4042], ["H", "2i", 0.1168, 0.0644, 0.1766], ["H", "2i", 0.1963, 0.7883, 0.1164], ["H", "2i", 0.2614, 0.9746, 0.3377], ["H", "2i", 0.2612, 0.5516, 0.1596], ["H", "2i", 0.2681, 0.3545, 0.1932], ["H", "2i", 0.2813, 0.5275, 0.0134], ["H", "2i", 0.2826, 0.1396, 0.9923], ["H", "2i", 0.2976, 0.1036, 0.4923], ["H", "2i", 0.3896, 0.2642, 0.9187], ["H", "2i", 0.4631, 0.7564, 0.9673], ["Cu", "2i", 0.1507, 0.4455, 0.5236], ["Cu", "2i", 0.4425, 0.7039, 0.6671], ["C", "2i", 0.0103, 0.7401, 0.9232], ["C", "2i", 0.086, 0.6686, 0.0887], ["C", "2i", 0.0842, 0.1747, 0.239], ["C", "2i", 0.1142, 0.3128, 0.1962], ["C", "2i", 0.1798, 0.5287, 0.0743], ["C", "2i", 0.2126, 0.0683, 0.4051], ["C", "2i", 0.4117, 0.1798, 0.9592], ["C", "2i", 0.4413, 0.0319, 0.872], ["O", "2i", 0.1423, 0.8726, 0.9705], ["S", "2i", 0.2545, 0.2554, 0.379], ["I", "2i", 0.2191, 0.7229, 0.4953], ["I", "2i", 0.319, 0.4522, 0.7234]], "relaxed_in": "r²SCAN+rVV10", "starting_structure": "a measured one from the Crystallography Open Database"}, "values": {"refractive_index_at_long_wavelengths": 1.83, "electronic_permittivity": 3.34, "refractive_index_at_589_nm": 1.87, "refractive_index_at_589_nm_by_polarisation": {"at 20° from a": 1.81, "at 39° from c": 1.88, "at 18° from b": 1.92}, "birefringence_at_long_wavelengths": 0.099, "birefringence_at_589_nm": 0.11, "abbe_number": 26, "onset_of_direct_absorption_at_1_per_μm_eV": 4.16, "onset_above_band_gap_eV": 0.01, "onset_of_direct_absorption_at_10_per_μm_eV": 4.78, "direct_absorption_at_589_nm_per_μm": 0, "efficiency_of_an_ideal_solar_cell_0.5_μm_thick_by_direct_absorption_percent": 0.0}, "ground_state": {"method": "r²SCAN+rVV10", "program": "dft", "energy_above_hull_meV_per_atom": 180, "magnetic_order": "none"}, "notes_on_the_results": {"notes": ["Every transition is moved up by 1.05 eV, which makes the least direct gap 4.16 eV, as in HSE06. That is also its band gap, to within 0.02 eV.", "The transition across r²SCAN+rVV10's least direct gap, at Γ, is weak: its Kane energy 2|p|²/m is 0.33 eV, as a mean over polarisations. The first transition at that point whose mean Kane energy is 1 eV or more lies 1.82 eV higher.", "Some polarisation reaches 1 per μm at 4.16 eV, and at 4.42 eV all of them do, a spread of 0.26 eV. The first polarisation lies at 25° from a and the last at 35° from b, 76° apart.", "Up to 11 eV, the mean ε₂, smoothed by 0.1 eV, has peaks of 2.8 at 5.9 eV, 2.7 at 6.5 eV, 3.6 at 8.1 eV and 4.2 at 9.4 eV.", "Spin–orbit coupling, which is left out, narrows the least direct gap by 0.09 eV, and may move the onsets by as much.", "The onsets share the error of HSE06's gap. In our tests on crystals other than halides to which it gave 4 to 6 eV, HSE06 missed 14 measured band gaps by 0.4 eV on average, nearly always too narrow, and 28 edges of absorption by as much, either way."]}, "run_times": {"this_property": ["HSE06 single point with band energies (60 atoms, 8 k-points, bands at 5 k-points): 31 s on 32 vCPUs (AMD EPYC).", "r²SCAN+rVV10 single point with independent-particle optics (60 atoms, 24 k-points, 301 bands, k·p interpolation between the k-points): 73 s on 16 vCPUs (AMD EPYC).", "r²SCAN+rVV10 single point with independent-particle optics (60 atoms, 24 k-points, 1 k-point for the optics, 89 empty bands): 51 s on 16 vCPUs (AMD EPYC).", "Together these used 50 vCPU-minutes."]}}